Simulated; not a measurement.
{"formula": "Nd2(C2O4)(HPO3)2·4H2O", "space_group": "P-1", "property": "orbital make-up of the electronic states", "method": {"name": "r²SCAN, with Löwdin's projections of the states", "program": "our DFT code", "known_error": "In our tests on 61 crystals, our DFT code and VASP agreed within 0.05 eV on a centre and 1 point on a share nine times in ten, but another choice of orbitals often changes a share by 10 to 60% of itself, and typically moves a centre by 0.1 eV, or by 0.3 for an early metal's d and 0.7 for a metal's p."}, "notes": ["Our DFT code projects the states on free atoms' orbitals, made orthogonal by Löwdin's method, and our own script averages over energy, so counts and shares are approximate.", "A shell's centre is the mean energy of the middle 80% of its filled states, over all its element's atoms, and its marks are the means around their 10% and 90% points. Its count includes its share of the bonds, so a formally empty shell has one too.", "Energies are from the valence-band top, and states are counted down to −12 eV. A shell may have gaps between its marks, so its centre is a mean and needn't be a level. Weight in a distant band can pull a mark far out, and the centre too.", "The shares of the highest filled and the lowest empty state are means over any states that are degenerate with them. Those within 0.3 eV can differ, since a flatter band nearby can outweigh that state.", "The rest of the states lies in shells that aren't named, such as most elements' outer s, or in no orbital, as between the atoms. Most metals' empty p shells aren't projected on, so their neighbours' counts and shares take in part of that weight.", "The d shell of Nd is wide enough to take in part of the neighbours' states, so its weight in the filled states can be too high.", "The remaining notes are on the crystal's structure and ground state.", "Nd is calculated as trivalent, with its 4f electrons held in the core, so their moment and levels are left out. Its PAW file is pslibrary's, regenerated with an added f projector that was set by agreement with VASP.", "The gap in r²SCAN is usually too narrow, but the 4f levels that are left out, above all Pr's and Tb's, can really lie inside a wide gap, and make the real one narrower still."], "caution": "Some of these results are doubtful; see the notes after them.", "structure": {"cell": {"a": 6.652, "b": 7.042, "c": 7.626, "alpha": 110.03, "beta": 94.66, "gamma": 90.2}, "sites": [["Nd", "2i", 0.1308, 0.2245, 0.4358], ["H", "2i", 0.1745, 0.5182, 0.8327], ["H", "2i", 0.2862, 0.332, 0.8677], ["H", "2i", 0.386, 0.7137, 0.3024], ["H", "2i", 0.5565, 0.16, 0.9382], ["H", "2i", 0.5316, 0.7623, 0.87], ["C", "2i", 0.0676, 0.9115, 0.0011], ["P", "2i", 0.3282, 0.7476, 0.4824], ["O", "2i", 0.0606, 0.7609, 0.8528], ["O", "2i", 0.1743, 0.9316, 0.1495], ["O", "2i", 0.1811, 0.5742, 0.4705], ["O", "2i", 0.2016, 0.9389, 0.5384], ["O", "2i", 0.2054, 0.3759, 0.7755], ["O", "2i", 0.4384, 0.221, 0.9987], ["O", "2i", 0.4811, 0.2357, 0.3895]], "relaxed_in": "r²SCAN", "starting_structure": "a measured one from the Crystallography Open Database"}, "values": {"filled_shells": {"Nd 5d": {"electrons_per_atom": 1.1, "centre_eV": -3.29, "lower_mark_eV": -6.5, "upper_mark_eV": -1.0}, "H 1s": {"electrons_per_atom": 0.5, "centre_eV": -5.36, "lower_mark_eV": -7.7, "upper_mark_eV": -1.0}, "C 2p": {"electrons_per_atom": 1.8, "centre_eV": -6.05, "lower_mark_eV": -10.3, "upper_mark_eV": -2.5}, "P 3p": {"electrons_per_atom": 1.4, "centre_eV": -4.95, "lower_mark_eV": -7.0, "upper_mark_eV": -3.2}, "O 2p": {"electrons_per_atom": 4.9, "centre_eV": -2.73, "lower_mark_eV": -6.5, "upper_mark_eV": -0.6}}, "shares_within_0.3_eV_of_the_valence_band_top_percent": {"O 2p": 84, "C 2p": 7, "H 1s": 1, "Nd 5d": 1, "the rest": 7}, "shares_within_0.3_eV_of_the_conduction_band_bottom_percent": {"C 2p": 46, "O 2p": 44, "Nd 5d": 5, "H 1s": 1, "the rest": 4}, "shares_of_the_highest_filled_state_percent": {"O 2p": 81, "C 2p": 9, "H 1s": 2, "Nd 5d": 1, "the rest": 8}, "shares_of_the_lowest_empty_state_percent": {"C 2p": 46, "O 2p": 43, "Nd 5d": 5, "H 1s": 1, "the rest": 4}}, "ground_state": {"method": "r²SCAN", "program": "our DFT code", "energy_above_hull_meV_per_atom": 114, "magnetic_order_without_4f_moments": "none"}, "notes_on_the_results": {"notes": ["What a shell has below the lowest energy that is counted, as in the 2s bands of N, O and F, is left out, so its count can be short. That limit may run through a band here, so the marks and centres of C 2p may depend on it."]}, "run_times": {"this_property": ["Our DFT code, r²SCAN single point with density of states (30 atoms, 4×4×4 k-mesh, 648-point k-mesh for the density of states): 59 s on 16 vCPUs (AMD EPYC)."]}}